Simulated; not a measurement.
{"title": "On α-cristobalite SiO₂(101) with 4.9 F per nm², one Si atom takes 1 CH₃COO in exchange for the surface's halide", "sort": "ligand exchange", "process": "A model of a step in thermal atomic layer etching. Materials and reagents are varied systematically, so this pair needn't be a known or workable etch.", "surface": "α-cristobalite SiO₂(101) with 4.9 F per nm². The reacting atom is one of the top Si atoms, chosen for its bonds to F. It starts with 3 O and 1 F as neighbours, of which 1 F is terminal.", "notation": "Each energy is that of its equation's right side less the left, so it's negative where energy is released. What isn't in square brackets is a gas.", "series": [{"series": "On fluorides and fluorinated surfaces, a metal atom takes 1 CH₃COO in exchange for the surface's halide", "what_changes": "the surface", "here": "α-cristobalite SiO₂(101) with 4.9 F per nm²"}, {"series": "On α-cristobalite SiO₂(101) with 4.9 F per nm², one Si atom takes 1 of an anionic ligand in exchange for the surface's halide", "what_changes": "the ligand", "here": "CH₃COO"}], "method": {"slab": "The slab was cut from the bulk crystal, with two sheets of tetrahedra. Its lowest layers are held at the bulk's places, and their cut bonds are capped with H. Its top was annealed with the learned potential PET-MAD-S 1.6, and r²SCAN+rVV10 then chose among several forms. For this record DFT relaxed all but the 40 held atoms of the slab's 104 (Si₃₂H₈O₅₆F₈), in a periodic cell of 12.86 by 12.86 Å at 99° (1.63 nm²) that is 27.5 Å high.", "dft": "Plane-wave PAW DFT in our DFT code, with a cutoff of 570 eV (around which the plane waves fade out), the Γ point alone, Gaussian smearing of 0.02 eV and a dipole correction. Each gas is one molecule in a box, at the same cutoff. Structures were converged on r²SCAN+rVV10's own forces, to 0.03 eV/Å unless a doubt says otherwise, by our optimiser, in which a learned potential only chooses the next point. Each energy is then a single point with a search for lower electronic states, magnetic ones included. The values in HSE06-D3(BJ), rev-vdW-DF2, RPBE and ωB97M-V are such single points on r²SCAN+rVV10's structures, and not those methods' own minima or saddles. RPBE has no dispersion term, so can put a state that dispersion binds, as it does a large adsorbed molecule, far too high. VASP 6.6.1 repeated r²SCAN+rVV10's single points, with its own PAW datasets and a cutoff of 600 eV.", "search": "Each changed surface was searched with the potential PET-MAD-S 1.6, learned from r²SCAN without spin, with D3(BJ) added, in 144 relaxations from random starts, short hot dynamics, ligands placed anew and hops of anions. Only forms in which every ligand is whole and bonded to the reacting atom, and no other metal atom has moved by over 1.6 Å, were counted. Molecules' shapes and spins were searched with the learned potential OrbMol-v2. DFT relaxed the lowest one or few of each, and its own lowest is given. A lower form may exist."}, "known_errors": ["This sort missed our check against the temperatures at which chlorosilanes and TiCl₄ begin to etch fluoride powders, which tests only an order. Over 17 cases, the energy of an atom's whole removal from one flat face in r²SCAN+rVV10 put 28 of 38 like pairs (74%) in the measured order, where the mark was 75% and chance gives 50%. Those cases rest on seven slabs, and no other ligand or sort of surface was tested.", "A search with twice the effort and another seed led DFT to a form of one of the changed surfaces over 0.1 eV lower in 11 of 46 repeated cases (by up to 1.33 eV). Those repeats were made without any deeper search. On halides, slabs with 1.5 to 2.1 times the atoms changed 12 cases' energies by 0.076 eV on average (2.1% of their mean size), and by at most 0.22. VASP, on the same structures and where it found the same total moments, changed 26 cases' energies by 0.035 eV on average (1.3% of their mean size), and by at most 0.18. A finer k-mesh changed 24 cases' energies by 0.007 eV on average (0.2% of their mean size), and by at most 0.08.", "With two or more ligands on the atom, one search alone can miss a far lower form. ", "Molecules and crystals passed our check of the changes between like cases, against measured or tabulated enthalpies, which include the vibrations that these energies lack. r²SCAN+rVV10's mean errors, with their shares of the enthalpies' mean size, were 0.17 eV (5%) for 19 sublimations of halides, 0.10 eV (9%) for 13 gaseous dimers and adducts, 0.31 eV (33%) for 9 gas reactions that each exchange two to four F for Cl (half of it from InF₃ alone) and 0.33 eV (35%) for 4 reactions that form gaseous acetylacetonates. In the first two groups its values mostly lie above the enthalpies. On r²SCAN+rVV10's structures the four shares were 4, 8, 50 and 52% in HSE06-D3(BJ); 11, 10, 39 and 46% in rev-vdW-DF2; 43, 42, 41 and 53% in RPBE; 4, 5, 35 and 24% in ωB97M-V.", "Energies are electronic ones, extrapolated to no smearing, with no zero-point, thermal or entropy terms and no spin–orbit coupling. They hold for this slab and coverage, and the slab's size wasn't varied for this case.", "These are differences between minima. No barrier was calculated, nor any decomposition of the ligands, and each gas is the one written molecule, though some would condense or form larger ones."], "values": [{"quantity": "energy to take up the last ligand from its acid", "definition": "[the starting surface] + CH₃COOH → [the surface with 1 CH₃COO on its Si atom and 1 F fewer] + HF", "eV": {"r²SCAN+rVV10": 0.49, "HSE06-D3(BJ)": 0.42, "rev-vdW-DF2": 0.46, "RPBE": 0.66, "ωB97M-V": 0.42, "r²SCAN+rVV10 in VASP": 0.47}, "agreement": "The 4 methods with dispersion agree on the sign, and span 0.07 eV, or 14% of r²SCAN+rVV10's value. RPBE, without dispersion, has the same sign as r²SCAN+rVV10."}], "states": {"about": "All of these are r²SCAN+rVV10's, unless a key names another method. An atom's number is its place in the cell, and a bonded neighbour is any atom within about 1.3 times the sum of the covalent radii. A slab's gap and edges are those of the whole thin slab at its k-points, surface states and underside included, so they aren't the material's own. The dipole is the whole cell's, and is positive where its positive end is on top. Numbers differ from state to state. Positions are those of the reacting atom, its ligands and their bonded neighbours, or of the atoms around a vacancy, with the vacuum along +z.", "each": [{"state": "the starting surface", "formula": "Si₃₂H₈O₅₆F₈", "bonded_neighbours_Å": {"Si82": "F102 1.57, O86 1.61, O80 1.61, O58 1.62"}, "bonds_that_tie_it_to_the_surface_Å": {"Si82": [1.61, 1.61, 1.62]}, "bader_charges_e": {"Si82": 3.37}, "gap_eV": {"r²SCAN+rVV10": 7.07, "HSE06-D3(BJ)": 8.23}, "band_edges_from_the_vacuum_eV": {"r²SCAN+rVV10": {"highest_filled": -9.39, "lowest_empty": -2.32}, "HSE06-D3(BJ)": {"highest_filled": -10.29, "lowest_empty": -2.06}}, "dipole_e_Å": -1.07, "positions_Å": "O58 3.66 1.54 11.73; O80 2.19 3.58 12.39; Si82 3.50 2.74 12.79; O86 4.80 3.69 12.83; F102 3.30 2.15 14.23"}, {"state": "the surface with 1 CH₃COO on its Si atom and 1 F fewer", "formula": "Si₃₂C₂H₁₁O₅₈F₇", "bonded_neighbours_Å": {"Si82": "O86 1.61, O80 1.61, O58 1.62, O104 1.64"}, "bonds_that_tie_it_to_the_surface_Å": {"Si82": [1.61, 1.61, 1.62]}, "ligands'_bonds_to_metal_atoms_Å": ["CH₃COO: O104–Si82 1.64"], "rise_from_its_starting_place_Å": 0.0, "bader_charges_e": {"Si82": 3.35, "O104": -1.42, "O107": -1.21, "sum over the ligands": -0.82}, "gap_eV": {"r²SCAN+rVV10": 5.4, "HSE06-D3(BJ)": 6.61}, "band_edges_from_the_vacuum_eV": {"r²SCAN+rVV10": {"highest_filled": -7.35, "lowest_empty": -1.96}, "HSE06-D3(BJ)": {"highest_filled": -8.31, "lowest_empty": -1.7}}, "dipole_e_Å": -0.74, "positions_Å": "O58 3.67 1.56 11.71; O80 2.21 3.62 12.35; Si82 3.49 2.75 12.80; O86 4.81 3.67 12.85; O104 3.20 2.00 14.23; C105 2.80 2.74 15.32; C106 2.32 1.88 16.43; O107 2.84 3.94 15.30; H108 1.41 1.37 16.10; H109 3.06 1.10 16.65; H110 2.11 2.48 17.31"}, {"state": "CH₃COOH", "formula": "C₂H₄O₂", "bonded_neighbours_Å": {"H1": "O2 0.97"}, "bader_charges_e": {"H1": 0.59, "O5": -1.23}}, {"state": "HF", "formula": "HF", "bonded_neighbours_Å": {"H1": "F2 0.92"}, "bader_charges_e": {"H1": 0.72, "F2": -0.72}}]}, "run_times": ["r²SCAN+rVV10 relaxation in our DFT code, with the learned potential PET-MAD choosing the steps, 2 runs (104 to 110 atoms): 38 to 66 s each on 16 vCPUs (AMD EPYC, Intel Xeon).", "r²SCAN+rVV10 single point in our DFT code, with a search for lower electronic states, 2 runs (104 to 110 atoms): 70 to 71 s each on 16 vCPUs (AMD EPYC).", "search for low forms with the learned potential PET-MAD and D3(BJ) (104 atoms): 2,280 s on 32 vCPUs (AMD EPYC).", "rev-vdW-DF2 single point in our DFT code, with a search for lower electronic states, 2 runs (104 to 110 atoms): 32 to 107 s each on 16 vCPUs (AMD EPYC).", "RPBE single point in our DFT code, with a search for lower electronic states, 2 runs (104 to 110 atoms): 24 to 35 s each on 16 vCPUs (AMD EPYC).", "HSE06-D3(BJ) single point in our DFT code, with a search for lower electronic states, 2 runs (104 to 110 atoms): 127 to 623 s each on 16 vCPUs (AMD EPYC, Intel Xeon).", "ωB97M-V single point in our DFT code, with a search for lower electronic states, 2 runs (104 to 110 atoms): 360 to 873 s each on 16 vCPUs (AMD EPYC).", "search for low forms with the learned potential PET-MAD and D3(BJ) (110 atoms): 1,228 s on 16 vCPUs (Intel Xeon).", "search for a molecule's low forms with the learned potential OrbMol-v2, 2 runs (2 to 8 atoms): 14 to 16 s each on 8 vCPUs (AMD EPYC, Intel Xeon).", "r²SCAN+rVV10 relaxation of a molecule in our DFT code, with the learned potential OrbMol-v2 choosing the steps, 2 runs (2 to 8 atoms): 12 to 18 s each on 16 vCPUs (AMD EPYC).", "r²SCAN+rVV10 single point of a molecule in our DFT code, with a search for lower electronic states, 2 runs (2 to 8 atoms): 32 to 40 s each on 8 vCPUs (AMD EPYC).", "rev-vdW-DF2 single point of a molecule in our DFT code, with a search for lower electronic states, 2 runs (2 to 8 atoms): 18 to 25 s each on 8 vCPUs (AMD EPYC).", "RPBE single point of a molecule in our DFT code, with a search for lower electronic states, 2 runs (2 to 8 atoms): 9 to 12 s each on 8 vCPUs (AMD EPYC).", "HSE06-D3(BJ) single point of a molecule in our DFT code, with a search for lower electronic states, 2 runs (2 to 8 atoms): 19 to 28 s each on 8 vCPUs (AMD EPYC).", "ωB97M-V single point of a molecule in our DFT code, with a search for lower electronic states, 2 runs (2 to 8 atoms): 66 to 117 s each on 8 vCPUs (AMD EPYC)."]}